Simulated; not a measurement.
{"formula": "Hg3GeTe2F6", "space_group": "C2/m", "property": "orbital make-up of the electronic states", "method": {"name": "r²SCAN+rVV10, with Löwdin's projections of the states", "program": "our DFT code", "known_error": "In our tests on 61 crystals, our DFT code and VASP agreed within 0.05 eV on a centre and 1 point on a share nine times in ten, but another choice of orbitals often changes a share by 10 to 60% of itself, and typically moves a centre by 0.1 eV, or by 0.3 for an early metal's d and 0.7 for a metal's p."}, "notes": ["Our DFT code projects the states on free atoms' orbitals, made orthogonal by Löwdin's method, and our own script averages over energy, so counts and shares are approximate.", "A shell's centre is the mean energy of the middle 80% of its filled states, over all its element's atoms, and its marks are the means around their 10% and 90% points. Its count includes its share of the bonds, so a formally empty shell has one too.", "What a shell has below the lowest energy that is counted, as in the 2s bands of N, O and F, is left out, so its count can be short.", "Energies are from the valence-band top, and states are counted down to −12 eV, or −17 for Hg 5d, Ge 4s and Te 5s. A shell may have gaps between its marks, so its centre is a mean and needn't be a level. Weight in a distant band can pull a mark far out, and the centre too.", "The shares of the highest filled and the lowest empty state are means over any states that are degenerate with them. Those within 0.3 eV can differ, since a flatter band nearby can outweigh that state.", "These states are calculated without spin–orbit coupling, which would split Hg 5d and Te 5p.", "The remaining notes are on the crystal's structure and ground state.", "The gap of a halide in r²SCAN+rVV10 is typically 25 to 35% too narrow, by our tests."], "caution": "Some of these results are doubtful; see the notes after them.", "values": {"filled_shells": {"Hg 5d": {"electrons_per_atom": 9.9, "centre_eV": -5.54, "lower_mark_eV": -6.3, "upper_mark_eV": -4.6}, "Ge 4s": {"electrons_per_atom": 0.5, "centre_eV": -7.9, "lower_mark_eV": -7.9, "upper_mark_eV": -7.6}, "Ge 4p": {"electrons_per_atom": 0.7, "centre_eV": -5.0, "lower_mark_eV": -5.8, "upper_mark_eV": -3.6}, "Te 5s": {"electrons_per_atom": 1.9, "centre_eV": -10.33, "lower_mark_eV": -11.2, "upper_mark_eV": -5.0}, "Te 5p": {"electrons_per_atom": 4.4, "centre_eV": -1.6, "lower_mark_eV": -5.5, "upper_mark_eV": -0.3}, "F 2p": {"electrons_per_atom": 5.7, "centre_eV": -3.09, "lower_mark_eV": -5.5, "upper_mark_eV": -1.7}}, "shares_within_0.3_eV_of_the_valence_band_top_percent": {"Te 5p": 84, "F 2p": 4, "Hg 5d": 3, "Te 5s": 1, "the rest": 8}, "shares_within_0.3_eV_of_the_conduction_band_bottom_percent": {"Te 5p": 39, "Te 5s": 7, "Hg 5d": 4, "F 2p": 2, "Ge 4p": 1, "Ge 4s": 1, "the rest": 47}, "shares_of_the_highest_filled_state_percent": {"Te 5p": 90, "F 2p": 3, "Hg 5d": 2, "the rest": 5}, "shares_of_the_lowest_empty_state_percent": {"Te 5p": 35, "Te 5s": 11, "Hg 5d": 6, "Ge 4s": 2, "F 2p": 1, "Ge 4p": 1, "the rest": 45}}, "structure": {"cell": {"a": 13.348, "b": 7.095, "c": 4.995, "beta": 99.93}, "sites": [["Hg", "2a", 0, 0, 0], ["Hg", "4f", 0.25, 0.25, 0.5], ["Ge", "2d", 0, 0.5, 0.5], ["Te", "4i", 0.2015, 0, 0.1006], ["F", "4i", 0.401, 0, 0.7053], ["F", "8j", 0.0682, 0.3166, 0.7097]], "relaxed_in": "r²SCAN+rVV10", "starting_structure": "a calculated one from the Alexandria database"}, "ground_state": {"method": "r²SCAN+rVV10", "program": "our DFT code", "energy_above_hull_meV_per_atom": 0, "magnetic_order": "none"}, "notes_on_the_results": {"notes": ["The rest of the states lies in shells that aren't named, such as most elements' outer s, or in no orbital, as between the atoms. At the conduction-band bottom it is so large that the named shells are a poor description. Most metals' empty p shells aren't projected on, so their neighbours' counts and shares take in part of that weight."]}, "run_times": {"this_property": ["Our DFT code, r²SCAN+rVV10 single point with density of states (12 atoms, 80 k-points, 891-point k-mesh for the density of states): 39 s on 16 vCPUs (Intel Xeon)."]}}